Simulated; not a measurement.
{"formula": "BaSrZn2O2Se2", "space_group": "P3m1", "property": "point defect", "of": {"defect": "Zn vacancy", "site": ["Zn", "1c", "2/3", "1/3", 0.7716]}, "method": {"name": "r²SCAN supercell at one k-point, searched from several starting structures in PBEsol, corrected for its size, and set against HSE06's band edges", "program": "VASP 6.6.1, with our DFT code for the band edges and the permittivity, and pydefect 0.10.1 for the correction"}, "notes": ["The remaining notes are on the crystal's structure and ground state.", "The gap in r²SCAN is typically 20 to 30% too narrow, by our tests."], "caution": "Some of these results are doubtful; see the notes after them.", "structure": {"cell": {"a": 4.091, "c": 12.048}, "sites": [["Ba", "1a", 0, 0, 0], ["Sr", "1b", "1/3", "2/3", 0.4996], ["Zn", "1c", "2/3", "1/3", 0.2891], ["Zn", "1c", "2/3", "1/3", 0.7716], ["O", "1c", "2/3", "1/3", 0.4456], ["O", "1c", "2/3", "1/3", 0.9285], ["Se", "1a", 0, 0, 0.6974], ["Se", "1b", "1/3", "2/3", 0.2145]], "relaxed_in": "r²SCAN", "starting_structure": "a calculated one from the Open Quantum Materials Database"}, "values": {"host_band_gap_eV": 3.14, "stable_charges": [3, 2, 0, -2], "transition_levels": [{"charges": "+3/+2", "above_valence_band_eV": 0.2, "below_conduction_band_eV": 2.94}, {"charges": "+2/0", "above_valence_band_eV": 0.61, "below_conduction_band_eV": 2.52}, {"charges": "0/-2", "above_valence_band_eV": 1.4, "below_conduction_band_eV": 1.73}], "formation_energy_with_fermi_level_at_valence_band_top_eV": {"+4": 0.81, "+3": 0.71, "+2": 0.9, "+1": 1.82, "0": 2.13, "-2": 4.93}, "formation_energy_with_fermi_level_in_mid_gap_eV": 1.8, "growth_for_these_energies": {"favours_the_defect": "most", "chemical_potentials_from_elements_at_0_K_eV": {"Zn": -1.42}, "in_equilibrium_with": ["the phases into which the crystal would decompose, in its place", "solid BaSe from the Materials Project", "solid ZnO from the Materials Project", "solid BaSeO₃ from the Materials Project"]}, "opposite_growth": {"chemical_potentials_from_elements_at_0_K_eV": {"Zn": 0.0}, "in_equilibrium_with": ["the phases into which the crystal would decompose, in its place", "elemental Zn"], "adds_to_formation_energy_eV": 1.42}, "unpaired_electrons": {"+3": 1, "+2": 0, "0": 0, "-2": 0}}, "ground_state": {"method": "r²SCAN", "program": "our DFT code", "energy_above_hull_meV_per_atom": 24, "magnetic_order": "none"}, "notes_on_the_results": {"notes": ["Charges from +4 to −2 were calculated, in a supercell of 56 atoms whose images lie 10.8 Å apart. There, at one mean-value k-point, away from Γ, VASP relaxed 30 defect structures with PBEsol, and then, with r²SCAN, the best at each charge that the defect held. A relaxation stops, often at its first step in the second functional, once it is predicted to gain under 4 meV more in the first or 8 meV in the second, and that gain is counted. One that runs out of steps may have up to 50 meV left. The size correction (after Kumagai and Oba) uses a static permittivity of 9.0 to 11.9 by axis. Of two sites it is on the one that is lowest at a charge of −2, by 0.02 eV in PBEsol. Its other charges were started only there, and on another site its levels may differ.", "Aligned by the mean electrostatic potential, HSE06's valence-band top lies 0.39 eV below r²SCAN's, and its conduction-band bottom 0.18 eV above r²SCAN's, whose gap is 2.57 eV with the supercell's settings. Unless it is said below, a deep level stays put while those edges move, so its depth changes by that edge's shift.", "The level (+2/0) takes more than one electron at once (negative U), and there the charge +1 lies 0.30 eV higher. The level (0/−2) takes more than one electron at once (negative U), and there the charge −1 lies 0.12 eV higher with its hole self-trapped (and its self-interaction taken out).", "At a charge of −2, its nearest O (at first 1.89 Å away) moves about 0.5 Å outwards. At a charge of 0, one O atom nearby moves 1.1 Å, and then has 1 Se at 1.82 Å. At a charge of +2, one Se atom nearby moves 2.0 Å, into the empty site, and then has 1 O at 1.78 Å and 1 Se at 2.38 Å. At a charge of +3, with one unpaired electron and 64% of the atoms' spin on two Se, one Se atom nearby moves 2.5 Å, into the empty site, and then has 1 O at 1.74 Å and 1 Se at 2.45 Å.", "These energies put the crystal 24 meV per atom above its competing phases of other formulas, which is within the functional's error, so it is taken as level with them, which narrows the chemical potentials' range or fixes them.", "The following capture's numbers are only for information, and aren't settled, since one of its two states is never stable. At a charge of −1 the defect can capture an electron from the conduction-band bottom, which frees 1.85 eV. The atoms then move, by 3.2 amu^½ Å in mass-weighted distance, and give 0.50 eV to phonons, so the emission peaks at 1.35 eV. Of that relaxation, 0.25 eV is the correction for the cell's size, mostly for the ions' polarisation beyond it. The motion and its forces are only those within the cell. By the forces that set off that motion, the phonons' mean energy is 34 meV, and so the Huang–Rhys factor is 15. That makes the band 0.30 eV wide at half its height in the cold, and 0.40 eV at 300 K. The two states' parabolas cross 0.92 eV up, which is the classical barrier to capture without light. Any error in HSE06's gap passes into these energies. This capture is at the level (−1/−2), 1.28 eV above the valence-band top and 1.85 eV below the conduction-band bottom. That isn't among the levels above, since the state at a charge of −1 misses being stable by 0.12 eV where it comes nearest. In that state the hole traps itself. 48% of its orbital is on one Se, with 21% in all on two more Se nearby. The first Se's 2 bonds to Zn, of 2.45 Å, lengthen by 0.05 Å, its 3 bonds to Sr, of 3.21 to 3.28 Å, lengthen by between 0.09 and 0.13 Å, and its bond to Ba, of 3.62 Å, lengthens by 0.06 Å.", "At a charge of 0 or above, the vacancy's holes can bond the anions around it in many ways. So further starting structures brought those anions together, or moved one towards the empty site. The most promising new structures, if any, were also relaxed in r²SCAN, and count where it finds them clearly lower. A still lower one isn't ruled out. That near the valence-band top, and at so high a charge, (+3/+2) may not lie in the gap at all, given the error of the correction for the cell's size.", "With the Fermi level at the valence-band top, the formation energy is 3.65 eV at a charge of −1. By these runs that charge is never stable.", "O₂ is taken as no richer than at 1000 K and 1 bar, and all else is at 0 K. With the Fermi level less than 0.67 eV below the conduction-band bottom its energy is below zero, so it would form until it had pushed the Fermi level back.", "At a charge of +4, where it isn't stable, the last carriers may be the band's own, which only so small a cell holds near the defect. The size correction reaches 2.5 eV, so the energy at a charge of +4 is less sure. The level (+3/+2) lies inside r²SCAN's own valence band, and would leave the gap if it moved with that edge to HSE06's. Only the nearest neighbours are listed, so longer bonds may be left out. HSE06 often makes so wide a gap too narrow, by a few tenths of an eV or, in the widest, by over 2 eV, so levels may lie further from one edge or both than is given, and one just inside the true gap may be missed. The edges' error also passes into the formation energies of charged states, and of those with a shallow or localised carrier."], "on_the_method": {"known_error": "This sort of defect wasn't checked systematically, but donors' levels deeper than 0.1 eV were 0.4 eV from measured ones on average, and anion vacancies' 0.6 eV; formation energies were 0.5 eV off for Schottky and Frenkel pairs, nearly all in halides, and a like calculation of neutral oxygen vacancies was 0.8 eV off."}}, "run_times": {"this_property": ["Our DFT code, r²SCAN single point (8 atoms, 72 k-points): 9 s on 4 vCPUs (AMD EPYC).", "Our DFT code, HSE06 single point (8 atoms, 72 k-points): 26 s on 16 vCPUs (AMD EPYC).", "Our DFT code, r²SCAN single point with band energies (8 atoms, 144 k-points, bands at 4 k-points): 9 s on 4 vCPUs (AMD EPYC).", "Our DFT code, r²SCAN DFPT Γ-point phonons, permittivity and Born charges with their ground state (8 atoms, 144 k-points, further k-points of its own for the field's response): 45 s on 16 vCPUs (AMD EPYC).", "pydefect, finite-size charge corrections, 39 runs: 2 to 5 s each on 4 vCPUs, summing to 1.8 min.", "Its runs, timed or not, include those on the perfect crystal, and any on an element, but not those behind its hull of competing phases."]}}